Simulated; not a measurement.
{"formula": "Na2MgB4N4H20", "space_group": "I4_1/a", "property": "lattice thermal conductivity", "of": {"temperature_K": 300}, "method": {"name": "harmonic phonons by finite displacements in r²SCAN", "program": "Our DFT code for the forces and phonopy 4.13 for the interpolation, with our own scripts for the force constants and sums", "known_error": "In our tests of r²SCAN, 11 of 136 crystals with a measured structure had an imaginary mode, and in 7 crystals whose lowest mode was at 20i to 73i cm⁻¹, VASP's lay within 9 cm⁻¹ of it."}, "notes": ["The remaining notes are on the crystal's structure and ground state.", "The gap in r²SCAN is typically 20 to 30% too narrow, by our tests."], "structure": {"origin_choice": 2, "cell": {"a": 9.368, "c": 12.299}, "sites": [["Na", "8c", 0, 0, 0], ["Mg", "4b", 0, 0.25, 0.625], ["B", "16f", 0.0444, 0.0049, 0.2288], ["N", "16f", 0.1302, 0.3769, 0.7221], ["H", "16f", -0.0115, 0.4081, 0.2992], ["H", "16f", 0.0675, 0.0831, 0.4646], ["H", "16f", 0.0653, 0.0417, 0.8122], ["H", "16f", 0.1126, 0.0684, 0.158], ["H", "16f", 0.1612, 0.0302, 0.5667]], "relaxed_in": "r²SCAN", "starting_structure": "a measured one from the Crystallography Open Database"}, "values": {"conductivity_W_per_m_K": null}, "ground_state": {"method": "r²SCAN", "program": "our DFT code", "energy_above_hull_meV_per_atom": 37, "magnetic_order": "none"}, "notes_on_the_results": {"notes": ["No conductivity was calculated, since the Boltzmann equation needs every phonon to be real.", "There are imaginary modes at 4 of the 4 wavevectors that were calculated. The lowest calculated mode is 77i cm⁻¹ at Γ. It has 32% of its kinetic energy on Na, 26% on H, 22% on N and 20% on B, and moves the atoms mostly perpendicular to c. H moves furthest. So the crystal would distort at 0 K, unless zero-point motion prevents it. Heat can make such a structure stable, which harmonic phonons can't show."]}, "run_times": {"this_property": ["Our DFT code, r²SCAN single point, 218 runs: from 9 s (62 atoms, 32 k-points) to 29 s (124 atoms, 16 k-points) on 16 vCPUs, summing to 71 min.", "Our DFT code, r²SCAN DFPT permittivity and Born charges with their ground state (62 atoms, 16 k-points, further k-points of its own for the field's response): 14 s on 16 vCPUs (AMD EPYC).", "phonopy, phonon spectrum and thermal properties from given force constants (62 atoms): 26 s on 4 vCPUs (AMD EPYC).", "phonopy, phonon density of states from given force constants (62 atoms): 9 s on 4 vCPUs (AMD EPYC).", "Together these used 19 vCPU-hours."]}}